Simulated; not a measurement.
{"formula": "KSrHgSb", "space_group": "F-43m", "property": "Bader charges", "method": {"name": "r²SCAN+rVV10, with Bader's analysis of the density", "program": "our DFT code", "known_error": "In our tests on over 100 crystals, our DFT code's and VASP's mean charges of an element differed by 0.01 e in the median, and by about 0.3 e at most, in perchlorates, where our DFT code's match a calculation with all the electrons."}, "notes": ["A Bader charge is not an oxidation state: in a salt it's usually smaller, and in an alloy it also counts how the atoms share the space.", "Our own script averages the atoms' charges, and gives any maximum of the density on a bond between two like atoms of a non-metal or metalloid to those atoms.", "The values leave out spin–orbit coupling.", "The remaining notes are on the crystal's structure and ground state.", "The gap in r²SCAN+rVV10 is typically 20 to 30% too narrow, by our tests.", "With spin–orbit coupling a gap in r²SCAN+rVV10 is usually too narrow, so it needn't be nearer the real one than the gap without."], "values": {"mean_charges_e": {"K": 0.72, "Sr": 1.4, "Hg": -0.49, "Sb": -1.63}, "mean_basin_volumes_Å3": {"K": 19.9, "Sr": 21.7, "Hg": 37.1, "Sb": 50.8}}, "structure": {"cell": {"a": 8.031}, "sites": [["K", "4a", 0, 0, 0], ["Sr", "4b", 0.5, 0.5, 0.5], ["Hg", "4c", 0.25, 0.25, 0.25], ["Sb", "4d", 0.75, 0.75, 0.75]], "relaxed_in": "r²SCAN+rVV10", "starting_structure": "a calculated one from the Alexandria database"}, "ground_state": {"method": "r²SCAN+rVV10", "program": "our DFT code", "energy_above_hull_meV_per_atom": 11, "magnetic_order": "none"}, "run_times": {"this_property": ["Our DFT code, r²SCAN+rVV10 single point with Bader charges (4 atoms, 7×7×7 k-mesh): 10 s on 4 vCPUs (Intel Xeon)."]}}